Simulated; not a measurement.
{"film": "amorphous Ga₂O₃", "defect": "an oxygen vacancy", "method": "Plane-wave PAW DFT in VASP 6.6.1, with the potentials In_d, Ga_d_GW, Zn, O and H, at 450 eV, in a periodic amorphous cell of about 72 metal atoms, made self-consistent at the one k-point (¼, ¼, ¼). Each run begins with a rough one in PBEsol, which in a charged cell gives a BRMIX warning, as it starts from neutral atoms. Every run is a single point at a structure that r²SCAN relaxed in our DFT code, in a cell that a learned potential had quenched. A defect's structure is a minimum from a search about one site. It needn't be the lowest there, nor its charge the stable one. The cell has one defect for about 100 O, and a uniform background cancels any charge. Its O are matched to the perfect film's by the least movement, which also names any vacant site, and a distance from the defect is from the nearest of that site and its H. r²SCAN and LAK are meta-GGAs, and HSE06 is a screened hybrid. A hyperfine coupling, as ESR or ENDOR sees it, is between the cell's one unpaired electron and a nucleus, with the atoms at rest, scalar relativity and no spin–orbit coupling. It has an isotropic (Fermi contact) part and a dipolar one, and its principal values include both. The core's polarisation is included for O, and left out for the metals. The nuclear g-factors are 5.586 for ¹H, −0.758 for ¹⁷O, 1.231 for ¹¹⁵In, 1.344 for ⁶⁹Ga and 0.350 for ⁶⁷Zn, from PySCF's table. An atom's spin is that within its own sphere, so the atoms' spins add up to less than one, and H's small sphere holds only about 37% of a neutral H atom's. The spread is the share of the atoms over which the spin lies, by the participation ratio of their spins' sizes. The pattern's standard deviation is that in field of all the ESR lines together, resolved splittings included, from the couplings of all the cell's In, Ga and H, taken as those isotopes, over all directions, at a g of 2 and in a much greater field. It isn't one line's width, and where one nucleus gives most of it, ESR may see separate lines. In, Ga and Zn count as bonded to O within 2.65, 2.35 and 2.5 Å, and to H within 2.45, 2.2 and 2.25, and H to O within 1.3.", "film's_making": "The film is modelled by 8 cubic, periodic and stoichiometric cells of 180 atoms, with no surface and no hydrogen of their own. A learned potential cooled each from a melt, at 10 K/ps from 1,900 to 700 K, at no pressure. r²SCAN relaxed the cells to zero pressure, though a cube keeps a shear stress of about 1 GPa, and aged them: it put a vacancy (neutral, and +2) or a proton at each O, or a hydride beside each metal atom, relaxed, undid that and relaxed again, and kept any form that was over 0.04 eV lower with no O–O or metal–metal bond. A wider search can still find lower ones. A sputtered or ALD film isn't made so, and its structure may differ.", "known_errors": "Such a form is almost never the stable one, and many sites have none. Of about 2,100, 99% lay over the mean of the two neighbouring charges in HSE06, and a neutral H atom by 1.7 to 3.2 eV. In eight small radicals in r²SCAN, each element's largest principal values were on average within 3% of those of PySCF with all electrons. In another, whose spin lies in a p orbital of O, r²SCAN's isotropic part there was 50% too large, and HSE06's 4%. At a Zn with spin in its d shell, the core's term that is left out can exceed the isotropic coupling. In six defects' cells in r²SCAN, four k-points moved the largest isotropic coupling by at most 3%, though in three the gap closed, so a larger cell, which wasn't tried, might not hold the electron so. LAK's and HSE06's values are at r²SCAN's structure, and would differ at their own. No second code has repeated a film.", "lab_check": "Against the largest principal values at ten nuclei, of interstitial Zn in ZnSe, H in CaF₂, muonium in MgO and the radicals ZnH, GaO and InO, HSE06's median miss was 5%, with eight within 30%, which passes our bars of 15% and three quarters. r²SCAN's was 5%, and LAK's 6%. But the only Ga and In among them, in GaO and InO, were 46 and 68% too small in HSE06, 30 and 44% in r²SCAN, and 10 and 12% in LAK. We found no measured coupling of a vacancy, or in a film.", "series": "Hyperfine couplings: oxygen vacancies in amorphous Ga₂O₃", "cell": {"name": "cell 8, site 156", "atoms_with_no_defect": "Ga72 O108", "side_Å": 12.96, "film's_density_g/cm³": 5.26}, "charge": "+1", "metals_about_the_vacant_site_in_the_perfect_film": "Ga3", "atoms_within_4_Å_of_the_defect_or_described_below,_by_their_numbers_in_this_cell,_xyz_in_Å": "the vacant site: 0.00 0.00 0.00; Ga 56: -1.47 1.11 -0.49; Ga 20: 0.63 -1.14 1.84; O 150: 1.71 0.30 1.46; Ga 14: 1.18 -1.02 -1.99; O 170: -0.67 -2.28 1.04; O 95: -2.54 -0.47 -0.79; Ga 1: -1.67 -2.07 -0.56; O 172: -0.25 -2.20 -1.72; O 91: 0.43 0.44 -2.75; O 158: 2.56 -1.08 -0.83; O 151: -1.98 1.82 1.12; Ga 68: 1.63 2.14 1.14; O 110: 0.36 2.94 0.06; Ga 39: 3.27 0.03 0.44; O 161: -0.34 -0.45 3.27; Ga 58: -1.57 0.98 2.76; O 98: -0.05 2.30 2.62; O 163: 3.05 1.82 -0.09; O 135: -1.95 2.56 -1.55; O 108: 1.90 -2.41 1.96; Ga 18: -0.94 3.48 1.39; O 173: -2.84 -0.45 2.58; Ga 9: -4.31 -0.61 -1.54; Ga 3: -2.50 4.47 -0.99", "about_this_form": ["This form is a minimum in r²SCAN, but not in HSE06. Relaxing it in HSE06 in our DFT code led to another structure, with a move of 0.6 Å and a formation energy about 0.1 eV lower. All values here, HSE06's included, are at r²SCAN's structure.", "A wider search in r²SCAN has since found a lower form at this site and charge."], "electrons": "one more than O²⁻, OH⁻, H⁻ and H₂ need", "spin's_spread": {"r²SCAN": 0.026, "LAK": 0.027, "HSE06": 0.023}, "atom_with_the_most_spin_in_its_sphere": {"r²SCAN": "Ga 56", "LAK": "Ga 56", "HSE06": "Ga 56"}, "nuclei,_which_are_any_H_and_the_atoms_with_the_most_spin_or_contact_density": [{"nucleus": "⁶⁹Ga of atom 56", "neighbours": "O at 1.83, 1.85 and 1.93 Å; nearest metal Ga at 3.07 Å", "from_the_defect_Å": 1.91, "in_the_perfect_film": "O at 1.81, 1.84, 1.90 and 1.90 Å; nearest metal Ga at 3.07 Å", "moved_from_there_Å": 0.12, "spin_in_s,_p_and_d": {"r²SCAN": "0.145 0.109 0.003", "LAK": "0.150 0.108 0.001", "HSE06": "0.149 0.110 0.006"}, "isotropic_coupling_MHz": {"r²SCAN": 2864, "LAK": 2993, "HSE06": 2915}, "principal_values_MHz": {"r²SCAN": [2796, 2797, 3000], "LAK": [2920, 2921, 3140], "HSE06": [2844, 2845, 3056]}}, {"nucleus": "¹⁷O of atom 151", "neighbours_(and_how_many_O_each_metal_has)": "Ga at 1.83 Å (3 O), Ga at 1.88 Å (5 O), Ga at 1.98 Å (5 O)", "from_the_defect_Å": 2.91, "in_the_perfect_film": "Ga at 1.81 Å (4 O), Ga at 1.88 Å (5 O), Ga at 1.99 Å (5 O)", "moved_from_there_Å": 0.05, "spin_in_s,_p_and_d": {"r²SCAN": "0.004 0.062 0.000", "LAK": "0.005 0.064 0.000", "HSE06": "0.005 0.061 0.000"}, "isotropic_coupling_MHz": {"r²SCAN": -40.1, "LAK": -41.4, "HSE06": -39.4}, "principal_values_MHz": {"r²SCAN": [-27.0, -27.4, -65.7], "LAK": [-28.8, -29.4, -66.0], "HSE06": [-26.5, -26.8, -64.9]}}, {"nucleus": "¹⁷O of atom 95", "neighbours_(and_how_many_O_each_metal_has)": "Ga at 1.84 Å (4 O), Ga at 1.92 Å (5 O), Ga at 1.93 Å (3 O)", "from_the_defect_Å": 2.7, "in_the_perfect_film": "Ga at 1.86 Å (4 O), Ga at 1.90 Å (4 O), Ga at 1.90 Å (5 O)", "moved_from_there_Å": 0.06, "spin_in_s,_p_and_d": {"r²SCAN": "0.014 0.050 0.000", "LAK": "0.013 0.055 0.000", "HSE06": "0.014 0.048 0.000"}, "isotropic_coupling_MHz": {"r²SCAN": -127, "LAK": -125, "HSE06": -129}, "principal_values_MHz": {"r²SCAN": [-117, -117, -148], "LAK": [-115, -115, -145], "HSE06": [-118, -119, -150]}}, {"nucleus": "⁶⁹Ga of atom 9", "neighbours": "O at 1.83, 1.88, 1.91, 1.92 and 2.09 Å; nearest metal Ga at 2.80 Å", "from_the_defect_Å": 4.61, "in_the_perfect_film": "O at 1.81, 1.86, 1.90, 1.93 and 2.18 Å; nearest metal Ga at 2.81 Å", "moved_from_there_Å": 0.07, "spin_in_s,_p_and_d": {"r²SCAN": "0.006 0.006 0.001", "LAK": "0.006 0.006 0.001", "HSE06": "0.006 0.006 0.001"}, "isotropic_coupling_MHz": {"r²SCAN": 125, "LAK": 113, "HSE06": 109}, "principal_values_MHz": {"r²SCAN": [121, 121, 134], "LAK": [108, 108, 122], "HSE06": [104, 105, 117]}}, {"nucleus": "⁶⁹Ga of atom 20", "neighbours": "O at 1.81, 1.83, 1.86 and 1.91 Å; nearest metal Ga at 3.02 Å", "from_the_defect_Å": 2.25, "in_the_perfect_film": "O at 1.86, 1.89, 1.92, 1.98 and 2.01 Å; nearest metal Ga at 3.12 Å", "moved_from_there_Å": 0.29, "spin_in_s,_p_and_d": {"r²SCAN": "0.003 0.002 0.001", "LAK": "0.002 0.001 0.001", "HSE06": "0.002 0.002 0.002"}, "isotropic_coupling_MHz": {"r²SCAN": 54.9, "LAK": 39.9, "HSE06": 39.7}, "principal_values_MHz": {"r²SCAN": [52.4, 52.6, 59.6], "LAK": [37.7, 38.0, 44.0], "HSE06": [37.1, 37.3, 44.8]}}, {"nucleus": "⁶⁹Ga of atom 3", "neighbours": "O at 1.83, 1.89, 1.93, 2.02 and 2.07 Å; nearest metal Ga at 2.90 Å", "from_the_defect_Å": 5.22, "in_the_perfect_film": "O at 1.83, 1.88, 1.91, 2.03 and 2.17 Å; nearest metal Ga at 2.93 Å", "moved_from_there_Å": 0.02, "spin_in_s,_p_and_d": {"r²SCAN": "0.003 0.001 0.001", "LAK": "0.002 0.001 0.001", "HSE06": "0.002 0.001 0.001"}, "isotropic_coupling_MHz": {"r²SCAN": 54.7, "LAK": 46.6, "HSE06": 43.0}, "principal_values_MHz": {"r²SCAN": [53.7, 53.9, 56.6], "LAK": [45.5, 45.7, 48.7], "HSE06": [41.9, 42.2, 44.8]}}], "ESR_pattern's_standard_deviation_mT": {"whole": {"r²SCAN": 114.7, "LAK": 119.8, "HSE06": 116.6}, "without_the_nucleus_that_adds_most": {"r²SCAN": 7.2, "LAK": 6.1, "HSE06": 5.8}}, "run_times": ["r²SCAN single point with spin, and hyperfine couplings, in VASP (179 atoms): 1,770 s on 16 vCPUs (AMD EPYC).", "LAK single point with spin, and hyperfine couplings, in VASP (179 atoms): 1,307 s on 16 vCPUs (Intel Xeon).", "HSE06 single point with spin, and hyperfine couplings, in VASP (179 atoms): 4,034 s on 32 vCPUs (Intel Xeon)."]}